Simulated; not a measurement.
{"formula": "V3MoMn4", "space_group": "Pmmm", "property": "optical response and colour of a metal", "method": {"name": "r²SCAN", "program": "dft", "known_error": "In our tests on 21 metals, its reflectance near 633 nm missed the measured one by 4 percentage points in the median, but by 19 to 28 in copper, TiN and AuAl₂, and in an earlier test by 38 in VN."}, "notes": ["The spectrum is that of independent particles, without local fields or spin–orbit coupling. The free electrons' damping isn't calculated, but taken as 0.1 eV. The transitions between bands are smeared by 0.1 eV, and their lifetimes, which would smooth peaks and dips, are left out.", "A reflectance is a flat surface's at normal incidence, and the colour is that of its mirror reflection in daylight. They and ε are means over polarisations. The film is free-standing and has that mean ε, and the sunlight is AM1.5G. The sphere is far smaller than the wavelength, and a value for a range is a mean over photon energy. The dip is the lowest clear local minimum from 390 to 750 nm, and its place is only rough.", "These are the figures of the magnetic order that is given, and can change much with that order. The plasma energy and colour can be far off if the moments are false.", "The lowest plasmon is taken as the first energy at which ε₁ rises through zero with an ε₂ under 2, or under 5 if that zero is sharp. The strongest peak of energy loss can lie far higher. Over 8 eV ε₁ often grazes zero, so the plasmon can be many eV wide, and another zero could have counted. Its energy hasn't been tested against measurement.", "The remaining notes are on the crystal's structure and ground state.", "r²SCAN can give a metal moments that are too large, or that the real one lacks, and can choose the wrong order.", "r²SCAN's large moments on V made several metals' volumes over 5% too large in our tests."], "values": {"unscreened_plasma_energy_of_free_electrons_eV": 4.35, "least_unscreened_plasma_energy_over_polarisations_eV": 4.02, "polarisation_of_plasmon_and_onset": "along b", "lowest_plasmon_eV": 12.76, "interband_onset_eV": null, "reflectance_percent": {"450 nm": 50, "550 nm": 48, "633 nm": 48, "650 nm": 48}, "permittivity_at_633_nm": {"ε1": 7.7, "ε2": 18}, "dip_in_reflectance": {"wavelength_nm": 620, "reflectance_percent": 47}, "interband_ε2": {"0.5 eV": 50, "0.75 eV": 33, "1 eV": 22, "1.25 eV": 22, "1.5 eV": 24, "2 eV": 18, "3 eV": 26, "5 eV": 11}, "colour_CIELAB": {"L*": 75, "a*": 1, "b*": -3, "C*": 3}, "sunlight_absorbed_by_an_opaque_piece_percent": 45, "daylight_through_a_10_nm_film_percent": 23, "width_of_hyperbolic_range_eV": 0.0, "absorption_of_a_small_sphere_in_water_um2_per_um3": {"400 to 700 nm": 9.2, "700 to 1350 nm": 5.7}, "mean_interband_ε2_from_800_to_2500_nm": 28}, "structure": {"cell": {"a": 2.979, "b": 4.275, "c": 8.572}, "sites": [["V", "1a", 0, 0, 0], ["V", "2r", 0, 0.5, 0.2479], ["Mo", "1c", 0, 0, 0.5], ["Mn", "1f", 0.5, 0.5, 0], ["Mn", "1h", 0.5, 0.5, 0.5], ["Mn", "2s", 0.5, 0, 0.2468]], "relaxed_in": "r²SCAN", "starting_structure": "a calculated one from the Alexandria database"}, "ground_state": {"method": "r²SCAN", "program": "dft", "energy_above_hull_meV_per_atom": 71, "magnetic_order": "ferrimagnetic"}, "notes_on_the_results": {"notes": ["The free electrons' plasma energy is 4.35 eV (4.5 along a, 4.5 along b and 4.0 along c). The plasmon is given for light polarised along b, where the crystal conducts best. That polarisation's ε₁ first rises through zero at 1.09 eV, but with an ε₂ of 20 that is too damped to count as a plasmon. The lowest zero that is sharp, or has little loss, is the plasmon at 12.76 eV.", "Up to 8 eV, the mean ε₂ of the transitions between bands has local peaks of 26 at 1.4 eV, 27 at 3.2 eV and 3.9 at 7.5 eV. For light polarised along b, the ε₂ of the transitions between bands is already over 1 at 0.3 eV, the lowest energy that is looked at, so no onset is given. A clear window, in which it stays under 1 just above the plasmon, is looked for only where the plasmon lies under 5 eV.", "Between 0.5 and 5 eV, a small sphere of it in water absorbs with its most prominent peak at 1.12 eV, where its cross-section for each volume is 5.8 μm² per μm³ and ε is 0.41 + 19i for the polarisation that absorbs most. By 5 eV that cross-section has risen further, to 43. The sphere's plasmon needs ε₁ near −3.5 and a small ε₂.", "From 3.37 eV to 3.50 eV, ε₁ is negative for one polarisation and positive for another. But to count as hyperbolic it has to be larger in size than ε₂ in both, and no such range is 0.05 eV wide. Within that stretch it comes nearest at 3.43 eV, where ε is 1.3 + 25i along a, −0.44 + 26i along b and −1.3 + 26i along c."]}, "run_times": {"this_property": ["r²SCAN single point with independent-particle optics (8 atoms, 768 k-points, 384-point k-mesh for the optics, 136 bands, k·p interpolation between the k-points, spin-polarised): 2.1 min on 16 vCPUs (Intel Xeon)."]}}